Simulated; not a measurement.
{"formula": "CaCoAgP", "space_group": "P4/nmm", "property": "relaxed structure and formation energy", "method": {"name": "r²SCAN", "program": "dft", "known_error": "On magnetic metals in our tests, it missed measured formation enthalpies by 0.08 eV per atom and volumes by 2% on average. Its competing phases and elements may have used any of our builds. Put on one zero, their energies agreed within 0.13 meV per atom in nine of ten, but about one magnetic run in fifty ended in another state."}, "notes": ["A learned potential took the relaxation's first steps, and DFT finished it. No distortion of lower symmetry was looked for, except any that an order of spins or orbitals brings, so the crystal may be unstable against one.", "The hull is built from a list of measured and predicted phases of these elements, in the same method. Most of those were relaxed by a learned potential and then loosely by DFT, which in a few left the potential's cell as it was.", "In our tests the cohesive energies of 22 transition metals missed by 0.4 eV per atom on average, and a compound carries its elements' errors in proportion.", "The states at the Fermi level are averaged over about 0.1 eV.", "Our list of phases has no other structure of this formula, so none was compared.", "r²SCAN puts the magnetic metals Cr, Fe and Co too low in energy beside many of their compounds, so one that has been made can seem unstable, most of all where that element is among its competing phases. In our tests, the formation energies of CoSb, Co₂P, Zr₂Co, HfCo₂, FeGe, FeSi and Cr₃Si lay about 0.1 to 0.2 eV per atom above measured ones, but those of Pt's alloys with Cr or Fe (CrPt₃, FePt, FePt₃ and Fe₃Pt) lay about as far below.", "r²SCAN can give a metal moments that are too large, or that the real one lacks, and can choose the wrong order."], "caution": "Some of these results are doubtful; see the notes after them.", "values": {"formation_energy_eV_per_atom": -0.606, "energy_above_hull_meV_per_atom": 79, "cohesive_energy_eV_per_atom": 3.87, "band_gap_eV": 0.0, "states_at_fermi_level_per_eV_per_atom": 0.51, "unenhanced_sommerfeld_coefficient_mJ_per_K2_per_mol_of_atoms": 1.21, "density_g_per_cm3": 5.36, "volume_Å3_per_atom": 18.41, "magnetic_order": "antiferromagnetic", "kind_of_order_is_decided_in_this_method": false, "net_moment_μB_per_formula_unit": 0.0, "dimensions_of_bonding": 3, "is_polar": false, "nearest_neighbours_Å": {"Co–P": 2.21, "Ag–Ag": 2.68, "Ca–P": 2.99}, "neighbours": {"Ca": "4 P at 2.99 Å, 4 Co at 3.12 Å and 4 Ag at 3.27 Å [1 more P at 3.63 Å]", "Co": "4 P at 2.21 Å and 4 Co at 2.68 Å [CoP₄ tetrahedron, angles 106 to 117°]", "Ag": "4 Ag at 2.68 Å and 4 Ca at 3.27 Å", "P": "4 Co at 2.21 Å and 4 Ca at 2.99 Å"}, "shortest_distances_of_other_pairs_Å": {"Ca–Ca": 3.78}, "lowest_mixture_of_other_formulas": [{"formula": "Ca3P2", "space_group": "C2/m", "share_of_atoms": 0.312, "formation_energy_eV_per_atom": -1.334, "structure_is_from": "OQMD"}, {"formula": "CaCo2P2", "space_group": "I4/mmm", "share_of_atoms": 0.312, "formation_energy_eV_per_atom": -0.858, "structure_is_from": "the Materials Project"}, {"formula": "Ag", "share_of_atoms": 0.25}, {"formula": "Co", "share_of_atoms": 0.125}], "energy_above_that_mixture_meV_per_atom": 79}, "structure": {"origin_choice": 2, "cell": {"a": 3.784, "c": 10.29}, "sites": [["Ca", "2c", 0.25, 0.25, 0.2412], ["Co", "2a", 0.75, 0.25, 0], ["Ag", "2b", 0.75, 0.25, 0.5], ["P", "2c", 0.25, 0.25, 0.8884]], "relaxed_in": "r²SCAN", "before_relaxation": {"source": "a calculated one from the Alexandria database", "space_group": "P4/nmm", "origin_choice": 2, "cell": {"a": 3.795, "c": 10.413}, "sites": [["Ca", "2c", 0.25, 0.25, 0.2414], ["Co", "2a", 0.75, 0.25, 0], ["Ag", "2b", 0.75, 0.25, 0.5], ["P", "2c", 0.25, 0.25, 0.8857]]}}, "notes_on_the_results": {"notes": ["Through its 4 P, Ca shares edges with 4 Ca and 4 Co, and corners with 4 Ca (Ca–P–Ca 127°) and 8 Co. Through its 4 P, Co shares edges with 4 Ca and 4 Co, and corners with 8 Ca and 4 Co (Co–P–Co 117°). That count leaves out Ag.", "The formation energy is relative to fcc Ca, ferromagnetic fcc Co (lower in r²SCAN than its usual form), fcc Ag and black P (measured enthalpies usually start from red P or else from white P, which lies higher).", "The magnetic order is undecided, since the lowest states are too close to rank with confidence."]}, "run_times": {"relaxation_and_ground_state": ["The learned potential PET-OMat, first guess at the structure, which DFT may not use (8 atoms): 7 s on 4 vCPUs (Intel Xeon).", "r²SCAN single point, 9 runs: from 10 s (8 atoms, 72 k-points, spin-polarised) to 39 s (16 atoms, 144 k-points, spin-polarised, light settings) on 4 vCPUs (AMD EPYC), summing to 3.5 min.", "r²SCAN single point, 11 runs (spin-polarised): from 14 s (16 atoms, 144 k-points, light settings) to 93 s (32 atoms, 196 k-points) on 16 vCPUs (AMD EPYC), summing to 6.7 min.", "r²SCAN relaxation, 6 runs (spin-polarised): from 14 s (8 atoms, 256 k-points, 6 steps) to 95 s (32 atoms, 196 k-points, 4 steps) on 16 vCPUs (AMD EPYC), summing to 4.6 min.", "r²SCAN single point (32 atoms, 72 k-points, spin-polarised, light settings): 38 s on 16 vCPUs (AMD EPYC).", "r²SCAN single point (16 atoms, 144 k-points, spin-polarised, light settings): 79 s on 4 vCPUs (AMD EPYC).", "r²SCAN single point with band energies (32 atoms, 196 k-points, bands at 70 k-points, spin-polarised): 92 s on 16 vCPUs (AMD EPYC).", "Together these used 3.9 vCPU-hours."]}}